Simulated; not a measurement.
{"formula": "Li2AgIrCl8", "space_group": "P-1", "property": "relaxed structure and formation energy", "method": {"name": "r²SCAN", "program": "our DFT code", "known_error": "On oxides and halides in our tests, it missed measured formation enthalpies by 0.07 eV per atom and volumes by 1% on average. Its competing phases and elements may have used any of our builds. Put on one zero, their energies agreed within 0.13 meV per atom in nine of ten, but about one magnetic run in fifty ended in another state."}, "notes": ["The values with spin–orbit coupling rest on a further run, with no atom moved and the spins started along c. All the others leave it out. In our tests on six compounds, our DFT code and VASP differed by 0.01 eV per atom on average in the coupling's effect on the formation energy.", "The hull is built from a list of measured and predicted phases of these elements, in the same method. Most of those were relaxed by a learned potential and then loosely by DFT, which in a few left the potential's cell as it was.", "In our tests the cohesive energies of 22 transition metals missed by 0.4 eV per atom on average, and a compound carries its elements' errors in proportion.", "The states at the Fermi level are averaged over about 0.1 eV.", "A label such as Cl1 counts that element's sites, in the structure's order.", "The formation energy is relative to bcc Li, fcc Ag, fcc Ir and Cl₂ molecules.", "Our list of phases has no other structure of this formula, so none was compared.", "Without a U, r²SCAN can turn an insulating oxide or halide with moments into a metal.", "r²SCAN can give a metal moments that are too large, or that the real one lacks, and can choose the wrong order."], "caution": "Some of these results are doubtful; see the notes after them.", "values": {"formation_energy_eV_per_atom": -1.065, "energy_above_hull_meV_per_atom": 24, "cohesive_energy_eV_per_atom": 3.03, "band_gap_eV": 0.0, "states_at_fermi_level_per_eV_per_atom": 0.49, "unenhanced_sommerfeld_coefficient_mJ_per_K2_per_mol_of_atoms": 1.17, "density_g_per_cm3": 3.61, "volume_Å3_per_atom": 22.93, "magnetic_order": "ferromagnetic", "kind_of_order_is_decided_in_this_method": false, "net_moment_μB_per_formula_unit": 0.46, "formation_energy_with_spin_orbit_eV_per_atom": -1.077, "band_gap_with_spin_orbit_eV": 0.0, "dimensions_of_bonding": 3, "is_polar": false, "nearest_neighbours_Å": {"Ir–Cl": 2.31, "Ag–Cl": 2.39, "Li–Cl": 2.45}, "neighbours": {"Li": "5 Cl at 2.45 to 2.53 Å [distorted LiCl₅ square pyramid]", "Ag": "6 Cl (2 at 2.39, 2 at 2.54 and 2 at 2.89 Å) [AgCl₆ octahedron, uneven bonds, angles 73 to 107°]", "Ir": "6 Cl (2 at 2.31, 2 at 2.33 and 2 at 2.34 Å) [IrCl₆ octahedron]", "Cl1": "1 Ir at 2.31 Å and 1 Ag at 2.54 Å (Ir–Cl–Ag 104°)", "Cl2": "1 Ir at 2.33 Å, 1 Li at 2.45 Å and 1 Ag at 2.89 Å", "Cl3": "1 Ir at 2.34 Å and 2 Li at 2.49 and 2.53 Å", "Cl4": "1 Ag at 2.39 Å and 2 Li at 2.48 and 2.49 Å"}, "shortest_distances_of_other_pairs_Å": {"Ag–Ir": 3.82, "Li–Li": 3.93}, "lowest_mixture_of_other_formulas": [{"formula": "AgIrCl6", "space_group": "C2", "share_of_atoms": 0.667, "formation_energy_eV_per_atom": -0.598, "structure_is_by_analogy": true}, {"formula": "LiCl", "space_group": "Fm-3m", "share_of_atoms": 0.333, "formation_energy_eV_per_atom": -2.071, "structure_is_from": "the Materials Project"}], "energy_above_that_mixture_meV_per_atom": 24}, "structure": {"cell": {"a": 5.945, "b": 6.209, "c": 7.649, "alpha": 85.01, "beta": 84.28, "gamma": 79.06}, "sites": [["Li", "2i", 0.4436, 0.4493, 0.2597], ["Ag", "1a", 0, 0, 0], ["Ir", "1b", 0, 0, 0.5], ["Cl", "2i", 0.1794, 0.1404, 0.7079], ["Cl", "2i", 0.2235, 0.151, 0.2717], ["Cl", "2i", 0.2751, 0.6769, 0.5088], ["Cl", "2i", 0.292, 0.6779, 0.0002]], "relaxed_in": "r²SCAN", "before_relaxation": {"source": "a calculated one from the Alexandria database", "space_group": "P-1", "cell": {"a": 6.173, "b": 6.377, "c": 7.77, "alpha": 82.99, "beta": 82.48, "gamma": 76.41}, "sites": [["Li", "2i", 0.4355, 0.4351, 0.2629], ["Ag", "1a", 0, 0, 0], ["Ir", "1b", 0, 0, 0.5], ["Cl", "2i", 0.1672, 0.135, 0.7008], ["Cl", "2i", 0.2149, 0.1517, 0.2686], ["Cl", "2i", 0.2802, 0.678, 0.51], ["Cl", "2i", 0.3001, 0.6785, 0.0015]]}}, "notes_on_the_results": {"notes": ["DFT reaches this structure both by itself and after a learned potential has taken the relaxation's first steps. No distortion of lower symmetry was looked for, except any that an order of spins or orbitals brings, so the crystal may be unstable against one.", "Another state ties with parallel spins, which are shown by convention.", "Through its 5 Cl, Li shares edges with 2 Li, and corners with 3 Ag and 3 Ir. Through its 6 Cl, Ag shares edges with 2 Ir, and corners with 6 Li. Through its 6 Cl, Ir shares edges with 2 Ag, and corners with 6 Li.", "The magnetic order is undecided, since the lowest states are too close to rank with confidence.", "Its states at the Fermi level have no value with spin–orbit coupling, since the ground state and the further runs with it and without it don't all have the same net moment, which may or may not be the coupling's doing.", "The moments vanish in a run with spin–orbit coupling, so the magnetic order that is given may exist only without it."]}, "run_times": {"relaxation_and_ground_state": ["The learned potential PET-MAD, first guess at the structure, which DFT may not use (12 atoms): 11 s on 4 vCPUs (AMD EPYC).", "Our DFT code, r²SCAN single point, 2 runs (12 atoms, 36 k-points, spin-polarised): 27 to 31 s each on 4 vCPUs (Intel Xeon).", "Our DFT code, r²SCAN single point, 16 runs: from 6 s (12 atoms, 120 k-points, spin-polarised, light settings) to 2.1 min (24 atoms, 180 k-points, spin-polarised) on 16 vCPUs, summing to 7.1 min.", "Our DFT code, r²SCAN relaxation, 3 runs (12 atoms, spin-polarised): from 15 s (60 k-points, 5 steps) to 57 s (144 k-points, 6 steps) on 16 vCPUs (Intel Xeon), summing to 2.1 min.", "Our DFT code, r²SCAN single point with band energies (12 atoms, 360 k-points, bands at 430 k-points, spin-polarised): 26 s on 16 vCPUs (AMD EPYC).", "Our DFT code, r²SCAN single point with density of states (12 atoms, 72 k-points, 576-point k-mesh for the density of states, spin-polarised): 41 s on 16 vCPUs (Intel Xeon).", "Our DFT code, r²SCAN+SOC single point with density of states, 2 runs (12 atoms, 72 k-points, 576-point k-mesh for the density of states): 2.1 to 2.6 min each on 16 vCPUs (Intel Xeon).", "Our DFT code, r²SCAN+SOC single point with density of states (12 atoms, 72 k-points, 576-point k-mesh for the density of states): 7.5 min on 32 vCPUs (Intel Xeon).", "Together these used 8.1 vCPU-hours."]}}